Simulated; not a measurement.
{"formula": "Zn2GeSiAs4", "space_group": "I-4", "property": "surface energy and band edges", "of": {"face": "(0 0 1)", "terminations": ["half a plane of ZnGe, with 2 As at 1.41 Å beneath it as cut", "half a plane of ZnGe, with 2 As at 1.41 Å beneath it as cut"]}, "method": {"name": "r²SCAN on a slab, with HSE06 for the band edges that are marked so", "program": "dft", "known_error": "In our tests on ten faces, ionisation energies were on average 0.4 eV off in HSE06 and 0.8 in r²SCAN, and up to 1.1 and 1.7 too low (MgO), and seven faces' affinities 0.3 and 0.4 eV off on average, and up to 0.9 and 1.2; the surface energy is untested."}, "notes": ["The band edges are the crystal's own, and leave out the face's states in the gap, which either side may hold.", "The cut leaves half of one plane on each side, and a face that ends in a whole plane can have very different values.", "The cut breaks 6.3 Ge–As (2.44 Å) and 6.3 Zn–As (2.45 Å) bonds per nm², for the two new faces together.", "The slab's two sides end in the same planes, but their atoms may lie differently, so its energy and stress are their means, and any pair of numbers has one for each.", "The slab is bare and stoichiometric. A learned potential (PET-OMat) chose its cut and starting positions, from which r²SCAN relaxed it, with its middle held. A reconstruction may have been missed."], "caution": "Some of these results are doubtful; see the notes after them.", "values": {"mean_surface_energy_J_per_m2": 1.02, "ionisation_energy_eV": [4.5, 4.89], "electron_affinity_eV": [3.51, 3.89], "ionisation_energy_hse06_eV": [4.58, 5.05], "electron_affinity_hse06_eV": [3.17, 3.64], "empty_surface_states_below_conduction_bottom_eV": 0.64, "mean_tensile_surface_stress_averaged_over_directions_N_per_m": 0.5, "outer_atoms_move_out_from_slab_middle_A": [{"Zn": -0.78, "Ge": 0.18}, {"Zn": -1.12, "Ge": -1.14}]}, "structure": {"cell": {"a": 5.64, "c": 11.061}, "sites": [["Zn", "2a", 0, 0, 0], ["Zn", "2c", 0, 0.5, 0.25], ["Ge", "2b", 0, 0, 0.5], ["Si", "2d", 0, 0.5, 0.75], ["As", "8g", 0.243, 0.2559, 0.6276]], "relaxed_in": "r²SCAN", "starting_structure": "a calculated one from the Open Quantum Materials Database", "slab": {"atoms": 64, "thickness_A": 22.1, "surface_cell": {"a": 7.98, "b": 7.98, "gamma": 90.0}}}, "ground_state": {"method": "r²SCAN", "program": "dft", "energy_above_hull_meV_per_atom": 0, "magnetic_order": "none"}, "notes_on_the_results": {"notes": ["Relaxing forms new As–As bonds of 2.53 Å.", "It moves Ge atoms by up to 1.1 Å, so the values are of a face that has rearranged, and may no longer end as it was cut.", "Another cut of this face gives 0.92 J/m², as the mean of its two sides.", "Another cut of this face, which the learned potential puts about as low or lower, wasn't calculated to the end or failed a check.", "The remaining notes are on the crystal's structure and ground state.", "At its size, the gap in r²SCAN is typically 20 to 40% too narrow, by our tests, and can be under half the real one."]}, "run_times": {"this_property": ["The learned potential PET-OMat, first guess at the structure, which DFT may not use (8 atoms): 10 s on 4 vCPUs (AMD EPYC).", "The learned potential PET-OMat, screening and relaxations of candidate slabs, 3 runs (at most 128 atoms): from 56 s (1 face) to 3.6 min (14 faces) on 16 vCPUs (AMD EPYC), summing to 5.7 min.", "r²SCAN single point, 29 runs: from 16 s (16 atoms, 112 k-points) to 2.8 min (64 atoms, 49 k-points, cell with vacuum) on 16 vCPUs (AMD EPYC), summing to 29 min.", "r²SCAN single point, 6 runs: from 11 s (8 atoms, 63 k-points) to 38 s (24 atoms, 9 k-points, cell with vacuum) on 4 vCPUs (AMD EPYC), summing to 1.9 min.", "r²SCAN relaxation in a fixed cell, 9 runs (cell with vacuum): from 23 s (24 atoms, 9 k-points, 6 steps) to 88 s (32 atoms, 42 k-points, 5 steps) on 16 vCPUs (AMD EPYC), summing to 8.9 min.", "r²SCAN single point with band energies, 3 runs (cell with vacuum): from 91 s (40 atoms, 25 k-points, bands at 20 k-points) to 3.2 min (64 atoms, 15 k-points, bands at 22 k-points) on 16 vCPUs (AMD EPYC), summing to 6.4 min.", "r²SCAN single point with band energies, 2 runs (8 atoms, bands at 1 k-point): 10 s (4×4×4 k-mesh) and 11 s (5×5×5 k-mesh) on 4 vCPUs (AMD EPYC).", "HSE06 single point with band energies (8 atoms, 5×5×5 k-mesh, bands at 2 k-points): 30 s on 16 vCPUs (AMD EPYC).", "HSE06 single point, 4 runs (cell with vacuum): from 10 min (24 atoms, 9 k-points) to 1.8 h (48 atoms, 9 k-points) on 16 vCPUs (AMD EPYC), summing to 2.6 h.", "Together these used 55 vCPU-hours.", "These runs were for 6 cuts of its faces together."]}}